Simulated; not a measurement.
{"formula": "BaGa2Ge2O8", "space_group": "P2_1/c", "property": "the electronic and static permittivities, Born charges and optical vibrations at Γ", "method": {"name": "the dielectric response, starting from the crystal as relaxed in PBE0", "program": "our DFT code", "run_in": "PBE0", "as_run": ["Our DFT code calculated the response to a field and the vibrations at Γ by perturbation theory in PBE0, for the relaxed crystal. The force constants come from a coarser k-mesh than usual, and are corrected by the change that r²SCAN shows between the two."], "by_quantity": ["birefringence: PBE0, of the electrons alone, at long wavelengths; in size", "refractive index: PBE0, of the electrons alone, at long wavelengths"], "in_general": "Perturbation theory gives the electronic permittivity and, except in most magnets, the Born charges. Where it can't take the ground state's functional, another stands in. Harmonic vibrations give the ions' part. Against measurements, r²SCAN's electronic permittivity was typically 5% off (HSE06's 2%), at worst 31% high or 66% low, and the top frequency 3%. Across 120 crystals, r²SCAN's static permittivity was typically 4% off below 20, and 21% above. Our DFT code gives the electrons' response and force constants. A repeat uses VASP. Our own scripts take slopes where runs give only forces or Berry phases, impose symmetry and sum rules, find the modes, and apply Gonze and Lee's formulas."}, "notes": ["Our DFT code calculated the response to a field and the vibrations at Γ by perturbation theory in PBE0, for the relaxed crystal. The force constants come from a coarser k-mesh than usual, and are corrected by the change that r²SCAN shows between the two."], "structure": {"cell": {"a": 8.794, "b": 9.968, "c": 9.423, "beta": 90.4}, "sites": [["Ba", "4e", 0.2496, 0.0861, 0.1077], ["Ga", "4e", 0.0697, 0.6921, 0.062], ["Ga", "4e", 0.4332, 0.0804, 0.727], ["Ge", "4e", 0.0631, 0.0836, 0.7342], ["Ge", "4e", 0.4391, 0.6964, 0.0655], ["O", "4e", 0.008, 0.0752, 0.3054], ["O", "4e", 0.0567, 0.634, 0.6272], ["O", "4e", 0.0624, 0.193, 0.5906], ["O", "4e", 0.245, 0.0851, 0.8113], ["O", "4e", 0.2603, 0.6448, 0.0107], ["O", "4e", 0.4323, 0.1936, 0.5755], ["O", "4e", 0.4415, 0.6372, 0.6263], ["O", "4e", 0.49, 0.0875, 0.3031]], "relaxed_in": "PBE0", "starting_structure": "a measured one from the Crystallography Open Database"}, "values": {"electronic_permittivity": 2.73, "static_permittivity": 7.2, "refractive_index": 1.654, "birefringence": 0.022, "lowest_optical_vibration_at_Γ_in_cm⁻¹": 53, "highest_vibration_at_Γ_without_the_longitudinal_shift_in_cm⁻¹": 903, "highest_vibration_at_Γ_with_the_longitudinal_shift_in_cm⁻¹": 922}, "notes_on_the_results": {"notes": ["Electronic permittivity ε∞, with the ions held: 2.77 along b, and from 2.69 to 2.74 in the plane of a and c, with a mean of 2.73. Well below the gap and above the vibrations, the mean gives a refractive index of 1.654, and the birefringence is 0.022.", "Born charges in e, as means over directions, with their range over an element's sites: Ba +2.70, Ga +2.76 to +2.83, Ge +3.13 to +3.19, O −1.87 to −1.73.", "Static permittivity, with the ions free and the cell held: 6.97 along b, and from 7.29 to 7.42 in the plane of a and c, with a mean of 7.23. Of the 4.49 that the ions add to the mean, 0.47 comes from the vibration at 98 cm⁻¹ (kinetic energy 58% Ba, 15% Ga, 15% Ge and 12% O) and 0.44 from that at 78 cm⁻¹ (75% Ba and 13% O). The lowest vibration that adds 0.1 or more is at 53 cm⁻¹ (38% O, 28% Ge and 27% Ga), and adds 0.24. The polar vibrations' mean frequency, weighted by what each adds and taken over inverse squares, is 120 cm⁻¹.", "Optical vibrations at Γ, without the longitudinal shift, run from 53 to 903 cm⁻¹, and number 153. The lowest one's kinetic energy is 38% O, 28% Ge and 27% Ga, and the highest one's 91% O. With the field that a long polar wave brings, the highest frequency in any direction is 922 cm⁻¹."]}, "run_times": {"this_calculation": ["Our DFT code, PBE0 DFPT Γ-point phonons with their ground state (52 atoms, 4 k-points): 2.0 h on 32 vCPUs (AMD EPYC).", "Our DFT code, r²SCAN DFPT Γ-point phonons with their ground state, 2 runs (52 atoms): 2.0 min (4 k-points) and 7.6 min (16 k-points) on 16 vCPUs (Intel Xeon).", "Our DFT code, PBE0 single point (52 atoms, 4 k-points): 39 s on 16 vCPUs (Intel Xeon).", "Our DFT code, PBE0 DFPT permittivity and Born charges with their ground state (52 atoms, 4 k-points): 17 min on 32 vCPUs (AMD EPYC).", "Together these used 75 vCPU-hours."]}}